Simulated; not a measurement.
{"formula": "C11H13NO", "space_group": "P2_1", "property": "relaxed structure and formation energy", "method": {"name": "r²SCAN+rVV10", "program": "dft", "known_error": "On molecular and organic crystals with hydrogen in our tests, none with a Hubbard U, it put 14 formation energies 0.1 eV per atom below their measured enthalpies, and made volumes 5% too small, on average. Its competing phases and elements may have used any of our builds. Put on one zero, their energies agreed within 0.13 meV per atom in nine of ten, but about one magnetic run in fifty ended in another state."}, "notes": ["The hull is built from a list of measured and predicted phases of these elements, in the same method. Most of those were relaxed by a learned potential and then loosely by DFT, which in a few left the potential's cell as it was.", "The formation energy leaves out zero-point energy, which matters with so much hydrogen, and in our tests those of compounds rich in N–H bonds lay 0.06 to 0.19 eV per atom below their measured enthalpies.", "The cohesive energy is relative to free atoms, and not to free molecules.", "An organic compound can lie far above the hull and still keep, since its bonds change only over high barriers.", "The groups are judged by their atoms' distances, and leave out bonds to metals.", "A label such as C1 counts that element's sites, in the structure's order.", "The formation energy is relative to graphite, H₂ molecules, O₂ molecules and N₂ molecules.", "Our list of phases has no other structure of this formula, so none was compared.", "In a crystal of molecules, the gap in r²SCAN+rVV10 was typically 35 to 45% narrower than by G₀W₀ in our tests."], "structure": {"cell": {"a": 7.729, "b": 6.035, "c": 9.52, "beta": 93.42}, "sites": [["C", "2a", 0.0679, 0, 0.2102], ["C", "2a", 0.1203, 0.8694, 0.1014], ["C", "2a", 0.1338, 0.9507, 0.3456], ["C", "2a", 0.1856, 0.0144, 0.7266], ["C", "2a", 0.1954, 0.9393, 0.5791], ["C", "2a", 0.2373, 0.6926, 0.1267], ["C", "2a", 0.2471, 0.7697, 0.3741], ["C", "2a", 0.2838, 0.7639, 0.5236], ["C", "2a", 0.301, 0.6391, 0.2623], ["C", "2a", 0.3941, 0.399, 0.0262], ["C", "2a", 0.3985, 0.6022, 0.6021], ["H", "2a", 0.0232, 0.6339, 0.8105], ["H", "2a", 0.0128, 0.1658, 0.4851], ["H", "2a", 0.0512, 0.0399, 0.7529], ["H", "2a", 0.0708, 0.9013, -0.0055], ["H", "2a", 0.2448, 0.893, 0.7991], ["H", "2a", 0.2522, 0.1729, 0.7444], ["H", "2a", 0.3354, 0.2668, 0.0862], ["H", "2a", 0.3692, 0.4321, 0.5685], ["H", "2a", 0.3889, 0.5014, 0.2828], ["H", "2a", 0.3841, 0.6113, 0.7154], ["H", "2a", 0.4174, 0.3403, 0.9209], ["H", "2a", 0.4645, 0.1295, 0.4158], ["H", "2a", 0.5179, 0.4477, 0.0787], ["O", "2a", 0.2809, 0.5833, 0.0079], ["N", "2a", 0.1073, 0.0532, 0.4715]], "relaxed_in": "r²SCAN+rVV10", "before_relaxation": {"source": "a measured one from the Crystallography Open Database", "space_group": "P2_1", "cell": {"a": 7.777, "b": 6.249, "c": 9.626, "beta": 92.75}, "sites": [["C", "2a", 0.0682, 0, 0.2145], ["C", "2a", 0.1196, 0.8748, 0.1066], ["C", "2a", 0.133, 0.9508, 0.3479], ["C", "2a", 0.1912, 0.0122, 0.7249], ["C", "2a", 0.1962, 0.9372, 0.5786], ["C", "2a", 0.233, 0.7034, 0.1299], ["C", "2a", 0.2435, 0.7761, 0.374], ["C", "2a", 0.2812, 0.7685, 0.522], ["C", "2a", 0.2953, 0.6492, 0.262], ["C", "2a", 0.3822, 0.4134, 0.0252], ["C", "2a", 0.3945, 0.6093, 0.5966], ["H", "2a", 0.009, 0.6162, 0.8015], ["H", "2a", 0.028, 0.1602, 0.485], ["H", "2a", 0.0716, 0.0399, 0.7474], ["H", "2a", 0.0774, 0.9053, 0.0145], ["H", "2a", 0.2401, 0.9019, 0.7875], ["H", "2a", 0.2584, 0.1441, 0.7364], ["H", "2a", 0.3252, 0.3052, 0.0806], ["H", "2a", 0.3584, 0.4644, 0.5694], ["H", "2a", 0.3705, 0.5307, 0.2771], ["H", "2a", 0.3855, 0.6267, 0.6971], ["H", "2a", 0.4035, 0.3545, 0.9332], ["H", "2a", 0.486, 0.1321, 0.4277], ["H", "2a", 0.4919, 0.4539, 0.0723], ["O", "2a", 0.2746, 0.5973, 0.0099], ["N", "2a", 0.107, 0.0488, 0.4741]]}}, "values": {"formation_energy_eV_per_atom": -0.134, "energy_above_hull_meV_per_atom": 147, "cohesive_energy_eV_per_atom": 4.86, "band_gap_eV": 3.44, "gap_is_direct": false, "least_direct_gap_eV": 3.56, "density_g_per_cm3": 1.31, "volume_Å3_per_atom": 8.52, "magnetic_order": "none", "covalent_groups_of_non_metals_per_formula_unit": {"C11H13NO": 1}, "dimensions_of_bonding": 0, "is_polar": true, "nearest_neighbours_Å": {"H–N": 1.01, "C–H": 1.08, "C–O": 1.37, "C–C": 1.38, "C–N": 1.38}, "neighbours": {"C1, C2 and C9": "1 H at 1.08 Å and 2 C at 1.38 to 1.41 Å (C–C–C 118 to 121°)", "C3 and C5": "1 N at 1.38 Å and 2 C at 1.38 to 1.48 Å", "C4 and C11": "3 H at 1.09 Å and 1 C at 1.48 to 1.49 Å", "C6": "1 O at 1.37 Å and 2 C at 1.39 and 1.41 Å", "C7 and C8": "3 C at 1.38 to 1.49 Å", "C10": "3 H (2 at 1.09 and 1 at 1.10 Å) and 1 O at 1.42 Å", "H1, H3, H4, H5, H6, H7, H8, H9, H10, H11, H12 and H13": "1 C at 1.08 to 1.10 Å", "H2": "1 N at 1.01 Å, facing 1 N at 2.56 Å (N–H···N 155°)", "O": "2 C at 1.37 and 1.42 Å (117° apart)", "N": "1 H at 1.01 Å and 2 C at 1.38 Å (C–N–C 109°)"}, "lowest_mixture_of_other_formulas": [{"formula": "CH4", "space_group": "I-43m", "share_of_atoms": 0.385, "formation_energy_eV_per_atom": -0.258, "structure_is_from": "the Materials Project"}, {"formula": "C", "share_of_atoms": 0.346}, {"formula": "NH3·H2O", "space_group": "Pbca", "share_of_atoms": 0.269, "formation_energy_eV_per_atom": -0.675}], "energy_above_that_mixture_meV_per_atom": 147}, "measured": ["Measured at 123 K: a = 7.777 Å, b = 6.249 Å, c = 9.626 Å and β = 92.75° (Kennedy et al., Acta Crystallographica E, 2002; COD 2201045). The relaxed volume is 5.1% smaller. In the measured cell, the relaxed fractional coordinates put every atom but H within 0.11 Å of its measured place, and every H within 0.23 Å. A measured place of H is often rough, above all where it was found with X-rays, which hardly see H and put it too near the atom that it is bonded to."], "notes_on_the_results": {"notes": ["DFT reaches this structure both by itself and after a learned potential has taken the relaxation's first steps. No distortion of lower symmetry was looked for, except any that an order of spins or orbitals brings, so the crystal may be unstable against one.", "Its volume ends 5% smaller than in the measured structure from which it began. The calculation leaves out thermal and zero-point expansion.", "The strongest bonds, judged by their lengths, form separate C₁₁H₁₃ON groups, and the shortest contact between those is H–H at 2.14 Å. Between atoms other than H it is C–O at 3.18 Å.", "No moments survive from a start with parallel spins.", "The band gap is indirect, from the zone-boundary point k = (0, 0, 0.5) to a point near k = (0.48, 0.36, −0.52). The least direct gap lies at a point near k = (0.04, 0.23, 0.06). Here k is in the reciprocal axes of the conventional cell."]}, "run_times": {"relaxation_and_ground_state": ["The learned potential PET-MAD, first guess at the structure, which DFT may not use (52 atoms): 32 s on 4 vCPUs (AMD EPYC).", "r²SCAN+rVV10 single point, 2 runs (52 atoms, 24 k-points, spin-polarised): 16 s each on 16 vCPUs (Intel Xeon).", "r²SCAN+rVV10 relaxation, 5 runs (52 atoms): from 14 s (24 k-points, 2 steps) to 2.1 min (24 k-points, 15 steps) on 16 vCPUs (Intel Xeon), summing to 3.5 min.", "r²SCAN+rVV10 single point with band energies, 3 runs (52 atoms, 24 k-points): from 12 s (bands at 15 k-points) to 28 s (bands at 74 k-points) on 16 vCPUs (Intel Xeon), summing to 62 s.", "Together these used 82 vCPU-minutes."]}}